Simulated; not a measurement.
{"series": "A free film of a compound in the phase tetragonal (P4₂/nmc) with (101) faces, 6 layers of cations thick, at its crystal's own lattice, bare, doped with 1 × (2 La for the host's cation and 1 O vacancy) in the cell", "what_changes": "the compound", "about": "These values are gathered from the members' own records, and the series may have further members that aren't given here. A pair of members is compared in the methods that have both. The methods disagree on it if two put it in opposite orders, each by more than any stated margin, and it's otherwise too close to tell if one is within that margin. Signs are counted likewise. A percentage is null where the mean size is within the margin. Agreement between methods doesn't show that they're right.", "quantities": [{"quantity": "the segregation energy from the second to the top layer, in eV for each atom of the first-named dopant", "methods_and_checks": ["Single points, in VASP unless another code is named, on r²SCAN+rVV10 structures that the learned potential PET-MAD searched, at 0 K with static nuclei. One-shot HSE06 is HSE06's energy and levels on r²SCAN+rVV10's orbitals, without self-consistency. Each member is in the lowest form that was found to keep its phase and its dopants' depth, and their sites in those needn't be alike. r²SCAN+rVV10's segregation energies, against 4 estimated from annealed surfaces (Y in ZrO2 and Al2O3, Ca in MgO and Mg in Al2O3): 143% off on average (our mark is 50%), and 3 are too large in size; 4 of 4 have the right sign. This missed our marks. Their trends across dopants, and the solution energies, are unchecked. A search with twice the effort, from another seed, found a lower form, by over 0.05 eV a cell, in 3 of 35 of the dopants' depths that keep their phase. The largest gain was 1.05 eV a cell, or 70% of their mean solution energy."], "members": [{"member": "HfO2", "note": "The film leaves its phase with the dopants in the middle, so no value here counts from that. The undoped film may have such a lower form too, whether or not its own record has found one, so this doesn't show that the dopants cause it.", "r²SCAN+rVV10": -0.818, "r²SCAN": -0.782, "PBEsol": -0.676, "LDA": -0.743, "one-shot HSE06": -0.755}, {"member": "ZrO2", "note": "Its record lists doubts. With the dopants in the middle, the bonds of a face's layer change by 0.38 Å, though the film passes our mark, so the values that count from it include that rearrangement.", "r²SCAN+rVV10": -0.654, "r²SCAN": -0.631, "PBEsol": -0.576, "LDA": -0.634, "one-shot HSE06": -0.649}, {"member": "Hf0.5Zr0.5O2", "note": "The film leaves its phase with the dopants in the middle, so no value here counts from that. The undoped film may have such a lower form too, whether or not its own record has found one, so this doesn't show that the dopants cause it.", "r²SCAN+rVV10": -0.72, "r²SCAN": -0.69, "PBEsol": -0.614, "LDA": -0.667, "one-shot HSE06": -0.689}], "agreement": {"margin": 0.03, "all methods": {"on_each_member's_sign": {"agree": 3, "disagree": 0}, "on_each_pair's_order": {"agree": 3, "disagree": 0}}, "r²SCAN against r²SCAN+rVV10": {"on_each_member's_sign": {"agree": 3, "disagree": 0}, "on_each_pair's_order": {"agree": 3, "disagree": 0}, "mean_difference": 0.0297, "mean_absolute_difference_as_percent_of_the_mean_size": 4.1, "mean_absolute_difference_in_changes_between_members_as_percent_of_their_mean_size": 7.9}, "PBEsol against r²SCAN+rVV10": {"on_each_member's_sign": {"agree": 3, "disagree": 0}, "on_each_pair's_order": {"agree": 3, "disagree": 0}, "mean_difference": 0.109, "mean_absolute_difference_as_percent_of_the_mean_size": 14.9, "mean_absolute_difference_in_changes_between_members_as_percent_of_their_mean_size": 39.0}, "LDA against r²SCAN+rVV10": {"on_each_member's_sign": {"agree": 3, "disagree": 0}, "on_each_pair's_order": {"agree": 3, "disagree": 0}, "mean_difference": 0.0493, "mean_absolute_difference_as_percent_of_the_mean_size": 6.8, "mean_absolute_difference_in_changes_between_members_as_percent_of_their_mean_size": 33.5}, "one-shot HSE06 against r²SCAN+rVV10": {"on_each_member's_sign": {"agree": 3, "disagree": 0}, "on_each_pair's_order": {"agree": 3, "disagree": 0}, "mean_difference": 0.033, "mean_absolute_difference_as_percent_of_the_mean_size": 4.5, "mean_absolute_difference_in_changes_between_members_as_percent_of_their_mean_size": 35.4}}}, {"quantity": "the solution energy in the top layer, against the dopants' and the host's own compounds, in eV for each atom of the first-named dopant", "methods_and_checks": ["Single points, in VASP unless another code is named, on r²SCAN+rVV10 structures that the learned potential PET-MAD searched, at 0 K with static nuclei. One-shot HSE06 is HSE06's energy and levels on r²SCAN+rVV10's orbitals, without self-consistency. Each member is in the lowest form that was found to keep its phase and its dopants' depth, and their sites in those needn't be alike. r²SCAN+rVV10's segregation energies, against 4 estimated from annealed surfaces (Y in ZrO2 and Al2O3, Ca in MgO and Mg in Al2O3): 143% off on average (our mark is 50%), and 3 are too large in size; 4 of 4 have the right sign. This missed our marks. Their trends across dopants, and the solution energies, are unchecked. A search with twice the effort, from another seed, found a lower form, by over 0.05 eV a cell, in 3 of 35 of the dopants' depths that keep their phase. The largest gain was 1.05 eV a cell, or 70% of their mean solution energy."], "members": [{"member": "HfO2", "note": "The film leaves its phase with the dopants in the middle, so no value here counts from that. The undoped film may have such a lower form too, whether or not its own record has found one, so this doesn't show that the dopants cause it.", "r²SCAN+rVV10": -1.115, "r²SCAN": -1.124, "PBEsol": -1.099, "LDA": -1.198, "one-shot HSE06": -1.199}, {"member": "ZrO2", "note": "Its record lists doubts. With the dopants in the middle, the bonds of a face's layer change by 0.38 Å, though the film passes our mark, so the values that count from it include that rearrangement.", "r²SCAN+rVV10": -0.921, "r²SCAN": -0.936, "PBEsol": -0.981, "LDA": -1.052, "one-shot HSE06": -1.067}, {"member": "Hf0.5Zr0.5O2", "note": "The film leaves its phase with the dopants in the middle, so no value here counts from that. The undoped film may have such a lower form too, whether or not its own record has found one, so this doesn't show that the dopants cause it.", "r²SCAN+rVV10": -1.101, "r²SCAN": -1.107, "PBEsol": -1.106, "LDA": -1.195, "one-shot HSE06": -1.194}], "agreement": {"margin": 0.03, "all methods": {"on_each_member's_sign": {"agree": 3, "disagree": 0}, "on_each_pair's_order": {"agree": 2, "disagree": 0, "too_close_to_tell": 1}}, "r²SCAN against r²SCAN+rVV10": {"on_each_member's_sign": {"agree": 3, "disagree": 0}, "on_each_pair's_order": {"agree": 2, "disagree": 0, "too_close_to_tell": 1}, "mean_difference": -0.01, "mean_absolute_difference_as_percent_of_the_mean_size": 1.0, "mean_absolute_difference_in_changes_between_members_as_percent_of_their_mean_size": 4.6}, "PBEsol against r²SCAN+rVV10": {"on_each_member's_sign": {"agree": 3, "disagree": 0}, "on_each_pair's_order": {"agree": 2, "disagree": 0, "too_close_to_tell": 1}, "mean_difference": -0.0163, "mean_absolute_difference_as_percent_of_the_mean_size": 2.6, "mean_absolute_difference_in_changes_between_members_as_percent_of_their_mean_size": 39.2}, "LDA against r²SCAN+rVV10": {"on_each_member's_sign": {"agree": 3, "disagree": 0}, "on_each_pair's_order": {"agree": 2, "disagree": 0, "too_close_to_tell": 1}, "mean_difference": -0.103, "mean_absolute_difference_as_percent_of_the_mean_size": 9.8, "mean_absolute_difference_in_changes_between_members_as_percent_of_their_mean_size": 24.7}, "one-shot HSE06 against r²SCAN+rVV10": {"on_each_member's_sign": {"agree": 3, "disagree": 0}, "on_each_pair's_order": {"agree": 2, "disagree": 0, "too_close_to_tell": 1}, "mean_difference": -0.108, "mean_absolute_difference_as_percent_of_the_mean_size": 10.3, "mean_absolute_difference_in_changes_between_members_as_percent_of_their_mean_size": 32.0}}}, {"quantity": "the change in the top's vacuum level over the bottom's, with the dopants in the top layer, in eV", "methods_and_checks": ["Single points, in VASP unless another code is named, on r²SCAN+rVV10 structures that the learned potential PET-MAD searched, at 0 K with static nuclei. One-shot HSE06 is HSE06's energy and levels on r²SCAN+rVV10's orbitals, without self-consistency. Each member is in the lowest form that was found to keep its phase and its dopants' depth, and their sites in those needn't be alike. It hasn't been checked against measurements. A search with twice the effort, from another seed, found a lower form, by over 0.05 eV a cell, in 3 of 35 of the dopants' depths that keep their phase. The largest gain was 1.05 eV a cell, or 70% of their mean solution energy. A doped film often has several nearly tied forms, and which is lowest can change the vacuum's step by 1 eV, or as much as its whole size."], "members": [{"member": "HfO2", "note": "The film leaves its phase with the dopants in the middle, so no value here counts from that. The undoped film may have such a lower form too, whether or not its own record has found one, so this doesn't show that the dopants cause it.", "r²SCAN+rVV10": -0.52, "r²SCAN": -0.52, "PBEsol": -0.52, "LDA": -0.54}, {"member": "ZrO2", "note": "Its record lists doubts. With the dopants in the middle, the bonds of a face's layer change by 0.38 Å, though the film passes our mark, so the values that count from it include that rearrangement.", "r²SCAN+rVV10": -0.43, "r²SCAN": -0.43, "PBEsol": -0.44, "LDA": -0.44}, {"member": "Hf0.5Zr0.5O2", "note": "The film leaves its phase with the dopants in the middle, so no value here counts from that. The undoped film may have such a lower form too, whether or not its own record has found one, so this doesn't show that the dopants cause it.", "r²SCAN+rVV10": -0.44, "r²SCAN": -0.44, "PBEsol": -0.44, "LDA": -0.46}], "agreement": {"margin": 0.05, "all methods": {"on_each_member's_sign": {"agree": 3, "disagree": 0}, "on_each_pair's_order": {"agree": 2, "disagree": 0, "too_close_to_tell": 1}}, "r²SCAN against r²SCAN+rVV10": {"on_each_member's_sign": {"agree": 3, "disagree": 0}, "on_each_pair's_order": {"agree": 2, "disagree": 0, "too_close_to_tell": 1}, "mean_difference": 0.0, "mean_absolute_difference_as_percent_of_the_mean_size": 0.0, "mean_absolute_difference_in_changes_between_members_as_percent_of_their_mean_size": 0.0}, "PBEsol against r²SCAN+rVV10": {"on_each_member's_sign": {"agree": 3, "disagree": 0}, "on_each_pair's_order": {"agree": 2, "disagree": 0, "too_close_to_tell": 1}, "mean_difference": -0.00333, "mean_absolute_difference_as_percent_of_the_mean_size": 0.7, "mean_absolute_difference_in_changes_between_members_as_percent_of_their_mean_size": 11.1}, "LDA against r²SCAN+rVV10": {"on_each_member's_sign": {"agree": 3, "disagree": 0}, "on_each_pair's_order": {"agree": 2, "disagree": 0, "too_close_to_tell": 1}, "mean_difference": -0.0167, "mean_absolute_difference_as_percent_of_the_mean_size": 3.6, "mean_absolute_difference_in_changes_between_members_as_percent_of_their_mean_size": 11.1}}}]}